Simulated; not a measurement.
{"formula": "MgZn2Mn3O8", "space_group": "P1", "property": "electric field gradients and quadrupole couplings", "method": {"name": "r²SCAN+U (U = 1.7 eV on Mn)", "program": "dft", "known_error": "In our tests on 74 crystals, none a known magnet or with a U, 83 quadrupole couplings lay typically 10% from the measured ones, but small ones can be far off, and in four salts with nearly degenerate d orbitals Fe's Mössbauer splittings were mostly 1.6 to 3 times too large."}, "notes": ["The gradients are for atoms at rest. Vzz is the tensor's principal value of largest size. A coupling is the size of eQVzz/h, for the isotope's tabulated quadrupole moment Q (Stone, IAEA, INDC(NDS)-0833, 2021). A site's number counts its element's sites in the structure's order.", "The gradients are those of the magnetic state, whose order, uneven filling of the orbitals or slight distortion can give a site a gradient or an asymmetry that the structure's symmetry forbids. Where it makes a site's atoms differ, the largest is given. An NQR line leaves out the hyperfine field of that order, which would split it.", "The remaining notes are on the crystal's structure and ground state.", "In our tests on oxides, the gap in r²SCAN with a U missed measured ones by 0.5 eV on average, and was about as often too wide as too narrow.", "r²SCAN+U can choose the wrong magnetic order, or give one to a crystal that really has none."], "caution": "Some of these results are doubtful; see the notes after them.", "values": {"sites": {"Mg": {"Vzz_1e21_V_per_m2": 1.36, "asymmetry": 0.55, "isotope": "25Mg", "quadrupole_coupling_size_MHz": 6.53, "highest_NQR_line_MHz": 1.86}, "Zn1": {"Vzz_1e21_V_per_m2": 6.48, "asymmetry": 0.47, "isotope": "67Zn", "quadrupole_coupling_size_MHz": 19.1, "highest_NQR_line_MHz": 5.51}, "Zn2": {"Vzz_1e21_V_per_m2": 7.17, "asymmetry": 0.44, "isotope": "67Zn", "quadrupole_coupling_size_MHz": 21.2, "highest_NQR_line_MHz": 6.13}, "Mn1": {"Vzz_1e21_V_per_m2": -5.24, "asymmetry": 0.71, "Vzz_axis": "towards a neighbouring O", "isotope": "55Mn", "quadrupole_coupling_size_MHz": 41.8, "highest_NQR_line_MHz": 11.6}, "Mn2": {"Vzz_1e21_V_per_m2": 1.61, "asymmetry": 0.24, "Vzz_axis": "at 21° to its shortest bond (to O)", "isotope": "55Mn", "quadrupole_coupling_size_MHz": 12.8, "highest_NQR_line_MHz": 3.81}, "Mn3": {"Vzz_1e21_V_per_m2": -2.55, "asymmetry": 0.09, "Vzz_axis": "at 60° to its shortest bond (to O)", "isotope": "55Mn", "quadrupole_coupling_size_MHz": 20.3, "highest_NQR_line_MHz": 6.09}, "O1": {"Vzz_1e21_V_per_m2": -7.79, "asymmetry": 0.5, "isotope": "17O", "quadrupole_coupling_size_MHz": 4.82, "highest_NQR_line_MHz": 1.38}, "O2": {"Vzz_1e21_V_per_m2": 5.41, "asymmetry": 0.93, "isotope": "17O", "quadrupole_coupling_size_MHz": 3.35, "highest_NQR_line_MHz": 0.896}, "O3": {"Vzz_1e21_V_per_m2": 7.49, "asymmetry": 0.19, "isotope": "17O", "quadrupole_coupling_size_MHz": 4.63, "highest_NQR_line_MHz": 1.38}, "O4": {"Vzz_1e21_V_per_m2": -3.67, "asymmetry": 0.43, "isotope": "17O", "quadrupole_coupling_size_MHz": 2.27, "highest_NQR_line_MHz": 0.658}, "O5": {"Vzz_1e21_V_per_m2": -4.01, "asymmetry": 0.83, "isotope": "17O", "quadrupole_coupling_size_MHz": 2.48, "highest_NQR_line_MHz": 0.675}, "O6": {"Vzz_1e21_V_per_m2": 6.51, "asymmetry": 0.11, "isotope": "17O", "quadrupole_coupling_size_MHz": 4.03, "highest_NQR_line_MHz": 1.21}, "O7": {"Vzz_1e21_V_per_m2": -3.55, "asymmetry": 1.0, "isotope": "17O", "quadrupole_coupling_size_MHz": 2.2, "highest_NQR_line_MHz": 0.583}, "O8": {"Vzz_1e21_V_per_m2": 8.3, "asymmetry": 0.59, "isotope": "17O", "quadrupole_coupling_size_MHz": 5.14, "highest_NQR_line_MHz": 1.45}}}, "structure": {"cell": {"a": 5.072, "b": 5.503, "c": 5.897, "alpha": 63.13, "beta": 86.19, "gamma": 82.53}, "sites": [["Mg", "1a", 0, 0, 0], ["Zn", "1a", 0.4717, 0.2199, 0.6491], ["Zn", "1a", 0.5259, 0.7994, 0.3534], ["Mn", "1a", -0.0033, 0.7381, 0.718], ["Mn", "1a", 0.0041, 0.2722, 0.2707], ["Mn", "1a", 0.503, 0.5066, 0.0112], ["O", "1a", 0.133, 0.1105, 0.6086], ["O", "1a", 0.1679, 0.6066, 0.1221], ["O", "1a", 0.3014, 0.1216, 0.1416], ["O", "1a", 0.3533, 0.5757, 0.682], ["O", "1a", 0.6642, 0.4407, 0.3306], ["O", "1a", 0.7008, 0.8926, 0.8517], ["O", "1a", 0.8544, 0.3875, 0.9319], ["O", "1a", 0.861, 0.9374, 0.3553]], "relaxed_in": "r²SCAN+U (U = 1.7 eV on Mn)", "starting_structure": "a calculated one from the Materials Project"}, "ground_state": {"method": "r²SCAN+U", "program": "dft", "energy_above_hull_meV_per_atom": 98, "magnetic_order": "antiferromagnetic"}, "notes_on_the_results": {"notes": ["By Löwdin's projections, Mn1's d orbitals hold 5.05 electrons, and dxy + dx²−y² − (dxz + dyz)/2 − dz² is −0.32, with z along the axis of Vzz; Mn2's d orbitals hold 4.97 electrons, and dxy + dx²−y² − (dxz + dyz)/2 − dz² is +0.01, with z along the axis of Vzz; Mn3's d orbitals hold 5.03 electrons, and dxy + dx²−y² − (dxz + dyz)/2 − dz² is −0.21, with z along the axis of Vzz. These counts move charge from anions to cations, so they compare only between sites with like neighbours, and to about 0.03 electron. A positive imbalance makes Vzz more positive, but uneven p orbitals, which aren't counted, often outweigh it.", "Where the asymmetry is near 1, Vzz's sign and axis say little.", "The remaining notes are on the crystal's structure and ground state.", "Learned potentials relaxed some other structures of this formula and put them higher, and DFT didn't calculate them, so one may still be lower.", "The electrons with a U may settle in several states, and this is the lowest that a search found in this cell."]}, "run_times": {"this_property": ["r²SCAN+U single point with electric field gradients (28 atoms, 168 k-points, spin-polarised): 2.4 min on 16 vCPUs (AMD EPYC).", "r²SCAN+U single point (28 atoms, 168 k-points, spin-polarised): 3.0 min on 16 vCPUs (AMD EPYC).", "Together these used 87 vCPU-minutes."]}}